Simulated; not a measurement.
{"formula": "ReO2F3", "space_group": "P2_1/c", "property": "surface energy and band edges", "of": {"face": "(0 0 1)", "termination": "O, with O at 0.98 Å and F at 1.13 Å beneath it as cut"}, "method": {"name": "r²SCAN+rVV10 on a slab, with HSE06 for the band edges that are marked so", "program": "dft", "known_error": "In our tests on ten faces, ionisation energies were on average 0.4 eV off in HSE06 and 0.8 in r²SCAN, and up to 1.1 and 1.7 too low (MgO), and seven faces' affinities 0.3 and 0.4 eV off on average, and up to 0.9 and 1.2; the surface energy is untested."}, "notes": ["Layers, chains or molecules can stay where the learned potential left them, with forces under the limit, so the outer atoms' moves are unsure.", "The cut breaks no bond between nearest neighbours.", "The slab is bare and stoichiometric. A learned potential (PET-OMat) chose its cut and starting positions, from which r²SCAN+rVV10 relaxed it, with its middle held. A reconstruction may have been missed.", "The remaining notes are on the crystal's structure and ground state.", "The gap of a halide in r²SCAN+rVV10 is typically 25 to 35% too narrow, by our tests.", "With spin–orbit coupling a gap in r²SCAN+rVV10 is usually too narrow, so it needn't be nearer the real one than the gap without."], "structure": {"cell": {"a": 5.363, "b": 4.817, "c": 12.336, "beta": 99.04}, "sites": [["Re", "4e", 0.1813, 0.2208, 0.3682], ["O", "4e", 0.2444, 0.0882, 0.9826], ["O", "4e", 0.3432, 0.5716, 0.9024], ["F", "4e", 0.0445, 0.0408, 0.2125], ["F", "4e", 0.1332, 0.6002, 0.1098], ["F", "4e", 0.4038, 0.1199, 0.7883]], "relaxed_in": "r²SCAN+rVV10", "starting_structure": "a calculated one from the Materials Project", "slab": {"atoms": 48, "thickness_A": 24.4, "surface_cell": {"a": 4.82, "b": 5.36, "gamma": 90.0}}}, "values": {"surface_energy_J_per_m2": 0.16, "ionisation_energy_eV": 9.38, "electron_affinity_eV": 5.28, "ionisation_energy_hse06_eV": 10.2, "electron_affinity_hse06_eV": 4.91, "gap_at_face_eV": 4.1, "tensile_surface_stress_averaged_over_directions_N_per_m": 0.0, "outer_atoms_move_out_from_slab_middle_A": {"O": 0.0}}, "ground_state": {"method": "r²SCAN+rVV10", "program": "dft", "energy_above_hull_meV_per_atom": 0, "magnetic_order": "none"}, "notes_on_the_results": {"notes": ["The values leave out spin–orbit coupling, which takes the crystal's gap from 4.10 to 3.94 eV, and can move both band edges."]}, "run_times": {"this_property": ["The learned potential PET-OMat, first guess at the structure, which DFT may not use (24 atoms): 14 s on 4 vCPUs (AMD EPYC).", "The learned potential PET-OMat, screening and relaxations of candidate slabs, 4 runs: from 87 s (at most 128 atoms, 1 face) to 13 min (at most 128 atoms, 14 faces) on 16 vCPUs (AMD EPYC), summing to 29 min.", "r²SCAN+rVV10 relaxation in a fixed cell, 8 runs (cell with vacuum): from 9 s (24 atoms, 12 k-points, 5 steps) to 78 s (96 atoms, 4 k-points, 7 steps) on 16 vCPUs (AMD EPYC), summing to 5.2 min.", "r²SCAN+rVV10 single point, 11 runs: from 5 s (24 atoms, 20 k-points, cell with vacuum) to 57 s (96 atoms, 5 k-points, cell with vacuum) on 16 vCPUs, summing to 4.6 min.", "r²SCAN+rVV10 single point, 4 runs: from 17 s (24 atoms, 9 k-points, cell with vacuum) to 34 s (48 atoms, 3 k-points, cell with vacuum) on 4 vCPUs (Intel Xeon), summing to 92 s.", "r²SCAN+rVV10 single point with band energies, 4 runs (cell with vacuum): from 33 s (48 atoms, 20 k-points, bands at 38 k-points) to 2.1 min (144 atoms, 5 k-points, bands at 14 k-points) on 16 vCPUs (AMD EPYC), summing to 4.8 min.", "r²SCAN+rVV10 single point with band energies, 2 runs (24 atoms, bands at 1 k-point): 18 s (18 k-points) and 23 s (24 k-points) on 4 vCPUs (Intel Xeon).", "HSE06 single point with band energies (24 atoms, 18 k-points, bands at 5 k-points): 24 s on 16 vCPUs (AMD EPYC).", "HSE06 single point, 4 runs (cell with vacuum): from 13 s (24 atoms, 9 k-points) to 4.1 min (96 atoms, 3 k-points) on 16 vCPUs, summing to 8.1 min.", "Together these used 14 vCPU-hours.", "These runs were for 4 cuts of its faces together."]}}